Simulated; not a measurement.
{"formula": "Mg2CdS3", "space_group": "Fdd2", "property": "dielectric response", "method": {"name": "r²SCAN perturbation theory, at 0 K", "program": "dft", "known_error": "In our tests against measurements, in r²SCAN, electronic permittivities of main-group and closed-shell compounds were typically 4% too high (65 crystals), and static ones under 20 were 4% off (85, mostly measured at room temperature)."}, "notes": ["The indices and the reflectance, at normal incidence, hold well below the gap and above the vibrations, and the polarisability is by Clausius and Mossotti's relation. A single permittivity is a mean over directions, and the single index and the reflectance follow from the mean electronic permittivity. The principal indices are listed lowest first, and the birefringence is their spread.", "Tensors have x along a and y in the plane of a and b, and a Born tensor is that of the atom at its site's listed position, with a row for each direction of the field. An element's sites are numbered in the structure's order.", "The listed frequencies are harmonic, at Γ and transverse, with each degenerate set given once. Stability away from Γ wasn't calculated.", "The static permittivity is for a cell that keeps its shape, so it leaves out any part from a piezoelectric strain.", "The remaining notes are on the crystal's structure and ground state.", "The gap in r²SCAN is typically 20 to 30% too narrow, by our tests."], "caution": "Some of these results are doubtful; see the notes after them.", "values": {"static_permittivity": 7.05, "electronic_permittivity": 4.25, "ionic_permittivity": 2.81, "refractive_index": 2.06, "principal_refractive_indices": [2.06, 2.061, 2.062], "birefringence": 0.003, "reflectance_below_the_gap": 0.12, "electronic_polarisability_Å3_per_formula_unit": 17.5, "static_permittivity_tensor": [[7.04, 0, 0], [0, 7.04, 0], [0, 0, 7.08]], "electronic_permittivity_tensor": [[4.25, 0, 0], [0, 4.25, 0], [0, 0, 4.24]], "born_charges_e": [{"site": "Mg1", "mean": 1.91, "tensor": [[1.86, -0.18, 0], [0.2, 1.95, 0], [0, 0, 1.92]]}, {"site": "Mg2", "mean": 1.94, "tensor": [[1.91, 0.18, 0], [-0.19, 1.89, 0], [0, 0, 2.0]]}, {"site": "Mg3", "mean": 1.92, "tensor": [[1.98, -0.08, -0.04], [0.07, 1.93, -0.13], [-0.03, 0.13, 1.85]]}, {"site": "Cd", "mean": 2.07, "tensor": [[2.05, 0.07, -0.04], [-0.07, 2.06, 0.03], [-0.03, -0.06, 2.09]]}, {"site": "S1", "mean": -1.96, "tensor": [[-1.9, 0.01, 0.02], [0, -1.99, -0.04], [0.02, -0.05, -1.97]]}, {"site": "S2", "mean": -2.0, "tensor": [[-2.02, 0, -0.05], [0, -2.0, -0.03], [-0.04, -0.01, -1.99]]}, {"site": "S3", "mean": -1.95, "tensor": [[-1.99, 0, -0.06], [0.02, -1.92, -0.01], [-0.04, -0.01, -1.94]]}], "infrared_active_frequencies_cm-1": [43, 50, 56, 66, 71, 72, 83, 89, 91, 100, 104, 113, 124, 136, 145, 154, 155, 163, 197, 208, 213, 233, 241, 243, 251, 259, 265, 270, 271, 273, 280, 283, 283, 315, 316, 324, 324, 330, 331, 332, 335, 335, 336, 337, 338, 339, 342, 344, 345, 347, 348, 384], "permittivity_that_each_adds": [0.0, 0.0, 0.0, 0.0, 0.0, 0.01, 0.04, 0.04, 0.01, 0.05, 0.0, 0.06, 0.0, 0.02, 0.02, 0.0, 0.0, 0.0, 0.06, 0.01, 0.11, 0.06, 0.01, 0.04, 0.14, 0.1, 0.2, 0.04, 0.02, 0.0, 0.03, 0.07, 0.01, 0.07, 0.08, 0.13, 0.11, 0.0, 0.0, 0.14, 0.07, 0.04, 0.1, 0.22, 0.05, 0.22, 0.03, 0.0, 0.02, 0.32, 0.04, 0.0], "other_optical_frequencies_cm-1": [59, 68, 79, 105, 123, 153, 218, 251, 266, 272, 285, 289, 327, 331, 340, 343, 375], "highest_polar_longitudinal_frequency_cm-1": 407}, "structure": {"cell": {"a": 8.102, "b": 24.308, "c": 11.464}, "sites": [["Mg", "8a", 0, 0, 0], ["Mg", "8a", 0, 0, 0.4994], ["Mg", "16b", 0.0008, 0.166, 0.4989], ["Cd", "16b", 0.0007, 0.3319, 0.4992], ["S", "16b", 0.0003, 0.2464, 0.3703], ["S", "16b", 0.0077, 0.0814, 0.8751], ["S", "16b", 0.0073, 0.4171, 0.8775]], "relaxed_in": "r²SCAN", "starting_structure": "a calculated one from the Alexandria database"}, "ground_state": {"method": "r²SCAN", "program": "dft", "energy_above_hull_meV_per_atom": 21, "magnetic_order": "none"}, "notes_on_the_results": {"notes": ["The k-mesh may be coarse for the vibrations. It wasn't refined further, since a small error in their forces would change the static permittivity by under 4%.", "Of the 2.81 that the ions add to the mean permittivity, 0.32 comes from the vibration at 347 cm⁻¹ (kinetic energy 51% S and 49% Mg). The lowest vibration that adds 0.1 or more is at 213 cm⁻¹ (52% S, 26% Mg and 23% Cd), and adds 0.11. The polar vibrations' mean frequency, weighted by what each adds and taken over inverse squares, is 255 cm⁻¹. That leaves out those under 100 cm⁻¹, which together add only 0.09.", "The lowest optical vibration's kinetic energy is 69% Cd and 24% S, and the highest one's 57% Mg and 42% S."]}, "run_times": {"this_property": ["r²SCAN DFPT Γ-point phonons, permittivity and Born charges with their ground state (24 atoms, 25 k-points, further k-points of its own for the field's response): 98 s on 16 vCPUs (AMD EPYC)."]}}